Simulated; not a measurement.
{"fragment": "AlH2(N(CH3)3)", "formula": "AlC3H11N", "face": "Al₃Sc(111)", "about": "Part of a network of reactions for the thermal atomic layer deposition of Al3Sc on itself. The slab was cut from the crystal at rev-vdW-DF2's lattice (a = 4.094 Å), and is 7.3 Å thick, with its lowest 50% of atoms held and Al and Sc outermost. In rev-vdW-DF2 it had the lowest surface energy of 9 endings of 5 low-index faces that aren't polar, each in its smallest cell, at chemical potentials midway between those of the film's equilibria with its two neighbouring solids. In rev-vdW-DF2's tests of this slab with Cl, CO and an adatom, a finer k-mesh than the energies' moved an energy of adsorption by up to 0.03 eV (2.3%), a wider cell (where the site was the same) by 0.04 eV (2.8%), and more held layers by 0.11 eV (7.6%), where the percentages are of those energies' mean size.", "method": "Plane-wave PAW DFT. rev-vdW-DF2 made the structures and vibrations, from starts that learned potentials proposed, and r²SCAN+rVV10, optB88-vdW and RPBE are single points on those structures. optB88-vdW is close kin to rev-vdW-DF2, so their agreement shows little, and RPBE has no dispersion, so it binds large fragments too weakly. A star marks what is adsorbed. Each fragment is alone in its cell on a clean face, where a film that grows is crowded and rough. Energies are electronic, with no zero-point energy unless they say so. The slab is Al48Sc16, with its lowest 32 atoms held, in a cell of 1.16 nm² by 27.5 Å, with a dipole correction. Its k-mesh is 2×2 shifted for structures and 3×3 shifted for energies, which are extrapolated from a Gaussian smearing of 0.2 eV. Each energy had a search for lower electronic states. rev-vdW-DF2's also tested for a magnet, and the other methods have spin only where it found one. Free molecules and solids were relaxed in rev-vdW-DF2 too, in cells and meshes of their own, and each method has one cutoff for them and the slab. Atoms count as bonded within 1.22 times the sum of their covalent radii plus 0.1 Å, and hollows of different stacking aren't told apart. Wavenumbers are with the slab held still, so by the reduced mass the stretch of a bond to one of its atoms is too low, by up to about half where that atom is much the lighter.", "search": "The learned potential PET-MAD relaxed 112 starts, which were made by docking it at random sites. It then tried 96 changes to the lowest. Another learned potential relaxed 144 more starts. DFT relaxed 5 of the proposed structures.", "known_errors": ["Against 9 binding energies of H, O and small molecules on Ru, Rh and Ir, derived from measurements, the mean absolute error was 0.33 eV (29% of the mean size) in rev-vdW-DF2, 0.49 (43%) in r²SCAN+rVV10, 0.33 (29%) in optB88-vdW and 0.29 (25%) in RPBE. In rev-vdW-DF2, all of them were too strong. RPBE's error is mostly that of NH₃ and two alkanes, which it binds too weakly or not at all. In rev-vdW-DF2, 7 differences between them of over 0.2 eV (0.61 on average) were 25% off, and 100% had the right sign. So rev-vdW-DF2 missed our pass mark (0.2 eV and 25%, with differences under 50% off and 85% right in sign). Trends between faces are barely tested. No measured case had a halogen, a precursor or a large ligand, or was on Mo or a compound.", "In all 26 whole reactions that were checked against tabulated enthalpies (of metal halides, carbonyls and RuO₄), all four methods put the way from the gaseous precursor to the film too far uphill, by a mean 1.6 to 1.9 eV a molecule (47% to 57% of the mean size). Their spread doesn't show this error, and how it's shared among the steps is unknown.", "A random 75 early fragments were searched again, about three times as hard and from another seed. In rev-vdW-DF2 that found a state over 0.1 eV lower (3% of a mean formation energy) in 6 of them, by at most 0.8 eV. The larger ones among them had had about 50 to 65 starts on PET-MAD, where later ones have 112."], "first_starts_that_became_something_else_on_PET-MAD": {"AlH(N(CH3)3)* + H*": 12}, "formation_energy_eV": {"reaction": "Al(solid) + 3 CH4(g) + NH3(g) → AlH2(N(CH3)3)* + 2 H2(g)", "rev-vdW-DF2": 1.07, "r²SCAN+rVV10": 1.3, "optB88-vdW": 0.88, "RPBE": 2.54, "range": "1.66 eV, 115% of their mean size (0.42 eV without RPBE)", "signs": "agree"}, "in_rev-vdW-DF2": {"bonded": "Al to 2 Al and 1 Sc; H to 1 Sc", "bonds_to_the_slab_Å": {"Al1–Al(s)": [2.7, 2.95], "Al1–Sc(s)": [2.82], "H16–Sc(s)": [2.07]}, "own_bonds_Å": {"Al1–N6": 2.1, "C2–N6": 1.48, "N6–C7": 1.48, "N6–C11": 1.48, "Al1–H15": 1.61, "Al1–H16": 1.68}, "bader_charge_e": -0.07, "bader_charges_e": {"Al1": 1.47, "C2": 0.28, "N6": -1.12, "C7": 0.28, "C11": 0.28}, "work_function_eV": {"clean": 4.43, "with_it": 3.27}, "d_band_centre_of_the_bonded_atoms_when_clean_eV": 1.95, "largest_move_of_a_slab_atom_Å": 0.09, "wavenumbers_cm-1": "41 54 60 99 121 153 229 246 250 289 301 314 407 414 432 487 559 663 805 982 987 1025 1035 1081 1084 1211 1226 1233 1386 1388 1422 1427 1429 1437 1450 1451 1463 1495 1772 2911 2921 2925 2992 2999 3011 3027 3033 3048", "poses_and_their_eV_above_it_on_the_structures_mesh": [["Al to 2 Al and 1 Sc; H to 1 Sc", 0.0], ["Al to 2 Al and 1 Sc; H to 1 Sc", 0.02]], "structure_Å": "Al1 0.00 0.00 2.18; C2 0.32 -0.90 4.89; H3 0.17 0.17 5.11; H4 1.37 -1.07 4.64; H5 0.05 -1.50 5.78; N6 -0.53 -1.29 3.74; C7 -1.96 -1.05 4.07; H8 -2.11 0.02 4.26; H9 -2.58 -1.36 3.22; H10 -2.24 -1.63 4.97; C11 -0.32 -2.73 3.46; H12 0.72 -2.90 3.15; H13 -0.55 -3.33 4.35; H14 -0.98 -3.04 2.63; H15 -0.25 1.32 3.06; H16 1.56 -0.59 1.95; Sc(s) 1.50 -0.66 -0.12; Al(s) -1.42 -0.69 -0.02; Al(s) 0.10 1.89 -0.08"}, "run_times": ["a search for a fragment's poses with the learned potential PET-MAD (80 atoms): 726 s on 16 vCPUs (AMD EPYC).", "relaxations with a learned potential, and not DFT (80 atoms): 29 s on one shared H100.", "rev-vdW-DF2 relaxation of a slab, 6 runs (64 to 80 atoms): 17 to 275 s each on 16 vCPUs (AMD EPYC, Intel Xeon).", "rev-vdW-DF2 single point on a slab, with a search for lower electronic states, 3 runs (64 to 80 atoms): 16 to 300 s each on 16 vCPUs (AMD EPYC).", "r²SCAN+rVV10 single point on a slab, with a search for lower electronic states, 2 runs (64 to 80 atoms): 87 to 139 s each on 16 vCPUs (AMD EPYC).", "optB88-vdW single point on a slab, with a search for lower electronic states, 2 runs (64 to 80 atoms): 23 to 49 s each on 16 vCPUs (AMD EPYC).", "RPBE single point on a slab, with a search for lower electronic states, 2 runs (64 to 80 atoms): 19 to 35 s each on 16 vCPUs (AMD EPYC).", "rev-vdW-DF2 force constants of an adsorbate by finite differences in the DFT code, 3 runs (80 atoms): 281 to 474 s each on 16 vCPUs (AMD EPYC)."]}